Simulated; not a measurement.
{"formula": "GaSnIrS2", "space_group": "Cm", "property": "relaxed structure and formation energy", "method": {"name": "r²SCAN", "program": "dft", "known_error": "On compounds other than oxides and halides in our tests, it missed measured formation enthalpies by 0.06 eV per atom and volumes by 1.6% on average. Its competing phases and elements may have used any of our builds. Put on one zero, their energies agreed within 0.13 meV per atom in nine of ten, but about one magnetic run in fifty ended in another state."}, "notes": ["A learned potential took the relaxation's first steps, and DFT finished it. No distortion of lower symmetry was looked for, except any that an order of spins or orbitals brings, so the crystal may be unstable against one.", "The values with spin–orbit coupling rest on a further run, with no atom moved. All the others leave it out.", "The hull is built from a list of measured and predicted phases of these elements, in the same method. Most of those were relaxed by a learned potential and then loosely by DFT, which in a few left the potential's cell as it was.", "In our tests the cohesive energies of 22 transition metals missed by 0.4 eV per atom on average, and a compound carries its elements' errors in proportion.", "A label such as S1 counts that element's sites, in the structure's order.", "Our list of phases has no other structure of this formula, so none was compared."], "values": {"formation_energy_eV_per_atom": -0.563, "energy_above_hull_meV_per_atom": 76, "cohesive_energy_eV_per_atom": 4.39, "band_gap_eV": 0.96, "gap_is_direct": true, "least_direct_gap_eV": 0.96, "density_g_per_cm3": 7.41, "volume_Å3_per_atom": 19.94, "magnetic_order": "none", "formation_energy_with_spin_orbit_eV_per_atom": -0.555, "band_gap_with_spin_orbit_eV": 0.93, "least_direct_gap_with_spin_orbit_eV": 0.96, "dimensions_of_bonding": 3, "is_polar": true, "nearest_neighbours_Å": {"Ga–S": 2.34, "Ga–Ir": 2.4, "Ir–S": 2.45, "Sn–S": 2.52}, "neighbours": {"Ga": "3 S (1 at 2.34 and 2 at 2.49 Å) and 1 Ir at 2.40 Å", "Sn": "2 S at 2.52 and 2.55 Å and 2 Ir at 2.55 Å [1 more S at 3.23 Å]", "Ir": "1 Ga at 2.40 Å, 3 S (1 at 2.45 and 2 at 2.53 Å) and 2 Sn at 2.55 Å", "S1": "1 Ga at 2.34 Å, 2 Ir at 2.53 Å and 1 Sn at 2.55 Å", "S2": "1 Ir at 2.45 Å, 2 Ga at 2.49 Å and 1 Sn at 2.52 Å"}, "shortest_distances_of_other_pairs_Å": {"Ga–Sn": 3.42, "Ga–Ga": 3.92, "Sn–Sn": 3.92, "Ir–Ir": 3.92}, "lowest_mixture_of_other_formulas": [{"formula": "Sn3Ir2S3", "space_group": "R-3", "share_of_atoms": 0.533, "formation_energy_eV_per_atom": -0.557, "structure_is_from": "Alexandria"}, {"formula": "Ga3IrS3", "space_group": "Cm", "share_of_atoms": 0.467, "formation_energy_eV_per_atom": -0.733, "structure_is_from": "our own calculations"}], "energy_above_that_mixture_meV_per_atom": 76}, "structure": {"cell": {"a": 10.535, "b": 3.922, "c": 5.101, "beta": 108.94}, "sites": [["Ga", "2a", 0, 0, 0], ["Sn", "2a", 0.3421, 0, 0.4406], ["Ir", "2a", 0.7737, 0, 0.6862], ["S", "2a", 0.2074, 0, 0.926], ["S", "2a", 0.5556, 0, 0.3176]], "relaxed_in": "r²SCAN", "before_relaxation": {"source": "a calculated one from the Alexandria database", "space_group": "Cm", "cell": {"a": 10.59, "b": 3.967, "c": 5.128, "beta": 108.71}, "sites": [["Ga", "2a", 0, 0, 0], ["Sn", "2a", 0.3416, 0, 0.44], ["Ir", "2a", 0.7725, 0, 0.6868], ["S", "2a", 0.2086, 0, 0.9236], ["S", "2a", 0.5568, 0, 0.3183]]}}, "notes_on_the_results": {"notes": ["Through its 3 S, Ga shares corners with 2 Ga (Ga–S–Ga 104°) and 4 Ir. Through its 3 S, Ir shares corners with 4 Ga and 2 Ir (Ir–S–Ir 102°). That count leaves out Sn.", "The formation energy is relative to α-Ga, grey Sn, fcc Ir and orthorhombic S₈.", "No moments survive from a start with parallel spins.", "The band gap is direct, at the zone-boundary point k = (0, 0, 0.5). Here k is in the reciprocal axes of the conventional cell.", "At its size, the gap in r²SCAN is typically 20 to 40% too narrow, by our tests, and can be under half the real one."]}, "run_times": {"relaxation_and_ground_state": ["The learned potential PET-MAD, first guess at the structure, which DFT may not use (5 atoms): 19 s on 4 vCPUs (AMD EPYC).", "r²SCAN single point, 3 runs (5 atoms): from 9 s (135 k-points) to 16 s (360 k-points) on 4 vCPUs (AMD EPYC), summing to 37 s.", "r²SCAN relaxation (5 atoms, 100 k-points, 6 steps): 17 s on 4 vCPUs (AMD EPYC).", "r²SCAN single point with band energies, 2 runs (5 atoms, 243 k-points): 11 s (bands at 26 k-points) and 29 s (bands at 372 k-points) on 4 vCPUs (AMD EPYC).", "r²SCAN+SOC single point with band energies, 2 runs (5 atoms, 135 k-points): 21 s (bands at 12 k-points) and 62 s (with a search for the band edges over many further k-points) on 4 vCPUs.", "Together these used 13 vCPU-minutes."]}}